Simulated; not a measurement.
{"formula": "Mg2CdS3", "space_group": "Fdd2", "property": "phonon spectrum", "method": {"name": "harmonic phonons by finite displacements in r²SCAN", "program": "The DFT code for the forces and phonopy 4.13 for the interpolation, with our own scripts for the force constants and sums", "known_error": "In our tests of r²SCAN on insulators without moments, the highest optical frequency at Γ, without any longitudinal shift, was typically 1.3% from the measured one (91 crystals) and the entropy at 298 K 1.2% (62), with nine in ten within about 6 and 4%, but one soft polar mode was 30% too low."}, "notes": ["The force constants are from frozen waves at 5 distinct wavevectors, on a superlattice that is at least 14 Å across.", "The LO–TO splitting is from Born charges and ε∞ found by perturbation theory with r²SCAN.", "The optical frequencies at Γ are without the shift of the longitudinal modes.", "The sums over the modes are given whether or not the crystal survives to each temperature, and leave out anharmonicity and thermal expansion.", "An instability between the calculated wavevectors could be missed, as could a weak one to a uniform strain.", "The Debye temperature is that of a Debye spectrum with the same mean frequency, and can lie far from the usual one, which rests on the sound waves.", "The dispersion's lines are in the reciprocal axes of the conventional cell, and run from Γ up to the wave that doubles the primitive cell. A point with * is interpolated, which is least sure for the lowest branches, and can make a real mode imaginary. At ζ = 0 the longitudinal modes have their shift for that direction.", "Wavevectors q are in the reciprocal axes of the conventional cell. After ≡ comes the shortest equivalent one.", "The remaining notes are on the crystal's structure and ground state.", "The gap in r²SCAN is typically 20 to 30% too narrow, by our tests."], "structure": {"cell": {"a": 8.102, "b": 24.308, "c": 11.464}, "sites": [["Mg", "8a", 0, 0, 0], ["Mg", "8a", 0, 0, 0.4994], ["Mg", "16b", 0.0008, 0.166, 0.4989], ["Cd", "16b", 0.0007, 0.3319, 0.4992], ["S", "16b", 0.0003, 0.2464, 0.3703], ["S", "16b", 0.0077, 0.0814, 0.8751], ["S", "16b", 0.0073, 0.4171, 0.8775]], "relaxed_in": "r²SCAN", "starting_structure": "a calculated one from the Alexandria database"}, "values": {"has_imaginary_modes": false, "highest_frequency_cm-1": 407, "optical_frequencies_at_gamma_cm-1": [43, 50, 56, 59, 66, 68, 71, 72, 79, 83, 89, 91, 100, 104, 105, 113, 123, 124, 136, 145, 153, 154, 155, 163, 197, 208, 213, 218, 233, 241, 243, 250, 251, 259, 265, 266, 270, 271, 272, 273, 280, 283, 283, 285, 289, 315, 316, 324, 324, 327, 330, 331, 331, 332, 335, 336, 336, 337, 338, 339, 340, 342, 344, 344, 345, 347, 348, 375, 384], "highest_longitudinal_frequency_at_gamma_cm-1": 407, "frequencies_at_zone_boundary_cm-1": {"q = (0, 1, 0)": [25, 25, 41, 41, 55, 55, 56, 56, 68, 68, 71, 71, 84, 84, 97, 97, 107, 107, 110, 110, 134, 134, 143, 143, 151, 151, 195, 195, 212, 212, 221, 221, 243, 243, 250, 250, 262, 262, 267, 267, 274, 274, 277, 277, 283, 283, 288, 288, 320, 320, 323, 323, 329, 329, 333, 333, 336, 336, 336, 336, 337, 337, 340, 340, 342, 342, 347, 347, 354, 354, 399, 399], "q = (1/2, 1/2, 1/2)": [44, 50, 52, 55, 57, 63, 67, 67, 72, 75, 77, 81, 90, 98, 107, 112, 116, 119, 124, 130, 132, 135, 141, 149, 157, 165, 169, 184, 200, 202, 219, 221, 227, 228, 234, 242, 257, 261, 264, 267, 270, 272, 274, 277, 277, 279, 280, 285, 323, 325, 326, 329, 329, 332, 333, 335, 336, 338, 338, 340, 342, 343, 344, 345, 345, 346, 350, 352, 363, 375, 379, 387], "q = (1, 0, 0) ≡ (0, 1, 1)": [52, 52, 54, 54, 58, 58, 62, 62, 66, 66, 77, 77, 90, 90, 98, 98, 113, 113, 116, 116, 119, 119, 138, 138, 169, 169, 181, 181, 194, 194, 215, 215, 232, 232, 244, 244, 261, 261, 265, 265, 269, 269, 276, 276, 284, 284, 289, 289, 330, 330, 332, 332, 333, 333, 335, 335, 336, 336, 338, 338, 340, 340, 340, 340, 345, 345, 353, 353, 369, 369, 379, 379], "q = (0, 0, 1)": [54, 54, 54, 54, 59, 59, 61, 61, 67, 67, 75, 75, 90, 90, 106, 106, 107, 107, 116, 116, 120, 120, 136, 136, 162, 162, 188, 188, 203, 203, 216, 216, 221, 221, 246, 246, 261, 261, 263, 263, 271, 271, 275, 275, 285, 285, 289, 289, 331, 331, 331, 331, 332, 332, 335, 335, 336, 336, 336, 336, 340, 340, 345, 345, 350, 350, 352, 352, 358, 358, 384, 384]}, "dispersion_cm-1": {"(ζ, 0, 0)": {"ζ = 0": [0, 0, 0, 43, 50, 56, 59, 66, 68, 71, 72, 79, 83, 90, 91, 100, 105, 105, 113, 123, 124, 136, 145, 153, 154, 155, 163, 197, 208, 217, 218, 233, 241, 244, 250, 251, 263, 265, 266, 270, 271, 272, 273, 282, 283, 283, 285, 289, 315, 318, 324, 324, 327, 330, 331, 331, 333, 335, 336, 336, 338, 339, 340, 343, 344, 344, 345, 347, 348, 375, 384, 405], "ζ = 1/2*": [36, 51, 56, 56, 63, 63, 66, 67, 70, 71, 81, 90, 96, 96, 105, 106, 111, 118, 122, 124, 131, 134, 141, 146, 147, 173, 176, 193, 196, 202, 208, 215, 224, 231, 239, 248, 256, 263, 265, 269, 271, 273, 275, 277, 277, 279, 281, 281, 321, 323, 325, 326, 328, 332, 334, 335, 336, 338, 338, 340, 341, 342, 342, 344, 345, 351, 354, 360, 361, 373, 375, 389], "ζ = 1": [52, 52, 54, 54, 58, 58, 62, 62, 66, 66, 77, 77, 90, 90, 98, 98, 113, 113, 116, 116, 119, 119, 138, 138, 169, 169, 181, 181, 194, 194, 215, 215, 232, 232, 244, 244, 261, 261, 265, 265, 269, 269, 276, 276, 284, 284, 289, 289, 330, 330, 332, 332, 333, 333, 335, 335, 336, 336, 338, 338, 340, 340, 340, 340, 345, 345, 353, 353, 369, 369, 379, 379]}, "(0, ζ, 0)": {"ζ = 0": [0, 0, 0, 43, 50, 56, 59, 66, 68, 71, 72, 79, 83, 89, 91, 101, 104, 105, 113, 123, 124, 136, 145, 153, 154, 155, 163, 199, 208, 213, 218, 233, 241, 243, 251, 256, 259, 265, 266, 271, 272, 272, 273, 280, 283, 284, 285, 289, 316, 316, 324, 327, 327, 330, 331, 331, 332, 335, 336, 337, 337, 338, 340, 342, 344, 344, 345, 347, 347, 375, 384, 406], "ζ = 1/2*": [13, 22, 36, 37, 52, 53, 58, 63, 65, 67, 71, 78, 83, 87, 93, 102, 103, 107, 112, 120, 130, 136, 136, 148, 152, 154, 180, 199, 209, 213, 218, 229, 241, 244, 250, 254, 260, 265, 266, 268, 273, 273, 277, 278, 279, 286, 287, 287, 317, 318, 326, 326, 328, 330, 331, 333, 333, 335, 336, 337, 337, 337, 340, 341, 343, 343, 346, 347, 349, 365, 392, 404], "ζ = 1": [25, 25, 41, 41, 55, 55, 56, 56, 68, 68, 71, 71, 84, 84, 97, 97, 107, 107, 110, 110, 134, 134, 143, 143, 151, 151, 195, 195, 212, 212, 221, 221, 243, 243, 250, 250, 262, 262, 267, 267, 274, 274, 277, 277, 283, 283, 288, 288, 320, 320, 323, 323, 329, 329, 333, 333, 336, 336, 336, 336, 337, 337, 340, 340, 342, 342, 347, 347, 354, 354, 399, 399]}, "(0, 0, ζ)": {"ζ = 0": [0, 0, 0, 43, 50, 56, 59, 66, 68, 71, 72, 79, 83, 89, 91, 100, 104, 105, 114, 123, 124, 136, 145, 153, 154, 155, 163, 197, 208, 213, 218, 234, 241, 243, 250, 251, 259, 266, 270, 270, 272, 273, 274, 280, 283, 285, 289, 289, 315, 316, 324, 327, 328, 330, 331, 331, 332, 335, 336, 337, 337, 338, 339, 340, 343, 344, 344, 345, 348, 375, 384, 407], "ζ = 1/2*": [32, 40, 45, 53, 53, 54, 60, 60, 69, 70, 71, 76, 89, 90, 102, 104, 104, 104, 117, 121, 124, 125, 131, 139, 140, 178, 183, 202, 203, 208, 214, 224, 228, 235, 244, 246, 259, 263, 264, 270, 270, 273, 276, 278, 279, 282, 288, 291, 322, 322, 330, 331, 332, 333, 333, 335, 336, 336, 337, 337, 338, 339, 342, 343, 343, 343, 349, 351, 358, 369, 372, 401], "ζ = 1": [54, 54, 54, 54, 59, 59, 61, 61, 67, 67, 75, 75, 90, 90, 106, 106, 107, 107, 116, 116, 120, 120, 136, 136, 162, 162, 188, 188, 203, 203, 216, 216, 221, 221, 246, 246, 261, 261, 263, 263, 271, 271, 275, 275, 285, 285, 289, 289, 331, 331, 331, 331, 332, 332, 335, 335, 336, 336, 336, 336, 340, 340, 345, 345, 350, 350, 352, 352, 358, 358, 384, 384]}}, "density_of_states": {"bin_width_cm-1": 25, "percent_of_modes": [0, 3, 12, 6, 8, 6, 2, 3, 5, 5, 9, 8, 2, 24, 5, 2, 0]}, "mean_frequency_cm-1": 224, "mean_frequency_by_element_cm-1": {"Mg": 260, "Cd": 99, "S": 242}, "debye_temperature_of_the_mean_frequency_K": 430, "widest_gap_cm-1": 24, "branch_groups": [{"branches": 48, "range_cm-1": [0, 291], "kinetic_energy_percent": {"S": 53, "Cd": 25, "Mg": 22}}, {"branches": 24, "range_cm-1": [315, 407], "kinetic_energy_percent": {"Mg": 56, "S": 43}}], "zero_point_energy_meV_per_atom": 41.6, "vibrational_free_energy_meV_per_atom": {"50 K": 41, "100 K": 38, "200 K": 22, "298 K": -3, "600 K": -121, "1000 K": -336}, "vibrational_entropy_J_per_K_mol_atoms": {"50 K": 3.3, "100 K": 9.2, "200 K": 20.3, "298 K": 28.8, "600 K": 45.1, "1000 K": 57.6}, "isochoric_heat_capacity_J_per_K_mol_atoms": {"50 K": 5.6, "100 K": 12.1, "200 K": 19.6, "298 K": 22.2, "600 K": 24.2, "1000 K": 24.7}, "isochoric_specific_heat_at_298_K_J_per_g_K": 0.519, "mean_on_site_force_constant_N_per_m": {"Mg": 112, "Cd": 97, "S": 127}, "rms_displacement_along_one_axis_at_298_K_Å": {"Mg": 0.115, "Cd": 0.125, "S": 0.109}, "rms_displacement_along_one_axis_at_0_K_Å": {"Mg": 0.06, "Cd": 0.046, "S": 0.054}, "rms_displacement_by_axis_at_298_K_Å": {"Mg": {"a": 0.117, "b": 0.113, "c": 0.114}, "Cd": {"a": 0.126, "b": 0.123, "c": 0.125}, "S": {"a": 0.112, "b": 0.108, "c": 0.109}}}, "ground_state": {"method": "r²SCAN", "program": "dft", "energy_above_hull_meV_per_atom": 21, "magnetic_order": "none"}, "notes_on_the_results": {"notes": ["The zone's boundary is listed only where a wave doubles the cell. The softest mode there has 49% of its kinetic energy on Cd, 35% on S and 17% on Mg, and moves the atoms mostly along a."]}, "run_times": {"this_property": ["r²SCAN single point (24 atoms, 4×4×4 k-mesh): 78 s on 4 vCPUs (AMD EPYC).", "r²SCAN single point, 165 runs: from 24 s (24 atoms, 4×4×4 k-mesh) to 2.3 min (48 atoms, 32 k-points) on 16 vCPUs, summing to 2.5 h.", "r²SCAN DFPT permittivity and Born charges with their ground state (24 atoms, 25 k-points, further k-points of its own for the field's response): 74 s on 16 vCPUs (AMD EPYC).", "phonopy, phonon spectrum and thermal properties from given force constants (24 atoms): 12 s on 4 vCPUs (Intel Xeon).", "phonopy, phonon density of states from given force constants (24 atoms): 4 s on 4 vCPUs (Intel Xeon).", "phonopy, phonon dispersion from given force constants (24 atoms): 2 s on 4 vCPUs (Intel Xeon).", "Together these used 40 vCPU-hours."]}}